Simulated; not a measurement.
{"material": "a (111) superlattice of perovskite BaTiO₃ and BaSnO₃, with 3 and 1 planes of cations in turn, stress-free", "wanted": "its permittivity, soft modes and gap, as a capacitor's dielectric", "series": ["a (111) superlattice of perovskite BaTiO₃ and another oxide, with 3 and 1 planes of cations in turn, stress-free: that oxide changes", "a (hkl) superlattice of perovskite BaTiO₃ and BaSnO₃, with 3 and 1 planes of cations in turn, stress-free: the layers' plane changes", "a (111) superlattice of perovskite BaTiO₃ and BaSnO₃, stress-free: the number of planes of each changes"], "method": "Plane-wave PAW DFT in VASP 6.6.1 (a patched build, r10), at 0 K and without spin, in a neutral periodic cell, Ba₈Ti₆Sn₂O₂₄. It has a cutoff of 600 eV, mostly the GW potentials, a correction for Pulay stress, and 8 k-points, moved a quarter of a step off Γ. The learned potential PET-MAD searched for distortions from 34 shaken starts, and PBEsol relaxed its lowest minimum. Each functional relaxed the atoms and the lattice itself, and went on downhill wherever a vibration at Γ was unstable, alone or with a strain, whose stiffness was taken from the learned potential. So only distortions with this cell's period were tried. Force constants are by central differences: along all 117 directions in PBEsol, and along the soft and polar ones (11 in r²SCAN+rVV10 and 14 in the LDA) in the others, with PBEsol's between the rest. Optical permittivities and Born charges are by perturbation theory, which VASP doesn't have for meta-GGAs. So each permittivity that is labelled r²SCAN+rVV10 has that functional's structure and forces, but PBEsol's optical part and Born charges on that structure. For fields of 1 MV/cm, the atoms are relaxed at fixed strain under the field's forces on their zero-field Born charges, with the symmetry that the field leaves. Gaps are on a finer mesh through Γ. A hybrid's is for the r²SCAN+rVV10 structure, as PBEsol's gap there plus the hybrid's change from it on a coarse mesh. The dielectric-dependent hybrid is PBE0 with its share of exact exchange set to 1 over PBEsol's mean optical permittivity there.", "definitions": "Permittivities are relative and at fixed strain, for one domain with classical ions at 0 K, and have no part from moving walls, hopping defects or carriers. a, b and c are the conventional axes of the ideal perovskite structure, as this cell deforms them. Where it shears them, values along a, b and c are along the three perpendicular directions that lie nearest to them. A mean is a third of the trace. A numerical range is for every force constant being 0.1 eV/Å² stiffer or softer, and a permittivity is given as over a value where a direction that carries a dipole is too flat to resolve. The permittivity between two fields is the change in electric displacement over the change in field, each applied to the relaxed cell. An axis's soft mode is the lowest transverse vibration that gives at least a tenth of the ions' permittivity along it, or else the one that gives most. Where several give about a tenth, a slight change in the forces can change which that is. A negative frequency is an imaginary one. A polar distortion is one that allows a polarisation which the ions on their ideal sites wouldn't, and may be only a dopant's off-centring. Shifts are from the nearest ideal sites, less the anions' mean shift. Their polarisation has no part from the electrons, and includes that of the atoms that move around a dopant or vacancy, which isn't ferroelectricity. Space groups hold within 0.012 Å, and coordinations are Hoppe's effective ones. A cell's framework is the bonds of the cations on Ti's sites, up to 1.3 times each one's mean length. The cell counts as its phase while it keeps most of the ideal framework's bonds, gains few others, and keeps roughly its shape, so it may be tilted, distorted, or rebuilt around a dopant.", "known_errors": ["Against measurements, where the first method is judged by marks that were set beforehand. In these checks alone, a cell with any polar distortion counts as having a 1/ε of 0, since none of the measured crystals is ferroelectric.", "1/ε of titanates and KTaO₃ at room temperature, in r²SCAN+rVV10, PBEsol and the LDA: 5 values are off by a mean 46%, 61% and 32%, or with signs −43%, −61% and −12% (mark 20%). That misses. Scored again afterwards, with each polar cell's own permittivity: 5 values are off by a mean 36%, 42% and 32%, or with signs −33%, −41% and −12%.", "1/ε of rutile, titanates and BaZrO₃ under 50 K, in r²SCAN+rVV10, PBEsol and the LDA: 6 values are off by a mean 32%, 49% and 31%, or with signs −27%, −49% and −2.7% (mark 20%). That misses.", "1/ε between undoped oxides or their axes, in r²SCAN+rVV10, PBEsol and the LDA: 20 changes are off by 23%, 24% and 26% of their mean size (mark 50%); the sign is right in 20, 20 and 20 of 20 (mark 80%). That passes. Scored again afterwards, with each polar cell's own permittivity: 20 changes are off by 24%, 26% and 26% of their mean size; the sign is right in 20, 19 and 20 of 20.", "Whether a crystal, alloy or strained film is ferroelectric when cold, in r²SCAN+rVV10, PBEsol and the LDA: it's right in 17, 15 and 17 of 19 (mark 80%). That passes.", "SrTiO₃'s permittivity between ±1 MV/cm at room temperature, from a fit that is probably extrapolated, and which of two directions in rutile a field lowers more, in r²SCAN+rVV10, PBEsol and the LDA: 1 value is off by 39%, 54% and 17%, or with signs 39%, 54% and 17% (mark 30%); the sign is right in 1, 1 and 1 of 1 (mark 100%). That misses.", "Undoped oxides' soft modes at room temperature, in r²SCAN+rVV10, PBEsol and the LDA: 11 values are off by a mean 17%, 27% and 15%, or with signs −14%, −27% and −9% (mark 15%). That misses.", "Undoped oxides' lattice constants at room temperature, in r²SCAN+rVV10, PBEsol and the LDA: 12 values are off by a mean 0.2%, 0.3% and 1.2%, or with signs −0.2%, −0.3% and −1.2% (mark 0.5%). That passes.", "Undoped oxides' optical permittivity, which for the first method is PBEsol's on its structure, in r²SCAN+rVV10, PBEsol and the LDA: 7 values are off by a mean 15%, 16% and 15%, or with signs 15%, 16% and 15% (mark 10%). That misses.", "Undoped oxides' gaps, mostly optical ones, in HSE06, the dielectric-dependent hybrid, r²SCAN+rVV10, PBEsol and the LDA: 18 values are off by a mean 8%, 6%, 29%, 42% and 40%, or with signs −2.6%, 3.0%, −29%, −42% and −40% (mark 10%); 11 changes are off by 38%, 20%, 38%, 48% and 43% of their mean size (mark 50%); the sign is right in 10, 11, 10, 9 and 10 of 11 (mark 80%). That passes.", "No superlattice has a check against measurements.", "A ferroelectric cell's permittivity is that of one frozen domain. So a dopant or strain that makes it more polar can lower it here, and yet raise it at room temperature, by bringing the Curie point nearer. No such permittivity has a check against measurements.", "A finer k-mesh moved a soft mode's force constant by up to 0.1 eV/Å² in rutile, anatase and SrTiO₃, which is about 3% of a permittivity of 100, and 30% of one of 1,000. Equivalent axes can differ by as much. Four cases were repeated whole on finer meshes, which moved their gaps by under 1%.", "In the first 63 repeats in Quantum ESPRESSO, with other potentials, PBEsol's 1/ε differed by a median 3%. Soft crystals differed more: KTaO₃'s permittivity was about 330 here and 2,500 there, and BaO's 109 and 75.", "The learned potential slightly favours polar forms. Of the first 135 cells that were searched again from another seed, two ended lower, by 1 and 4 meV per formula unit. "], "doubts": ["Some of these results are doubtful; see the notes after them."], "static_permittivity_normal_to_the_layers": {"PBEsol": 123, "LDA": 80.7}, "mean_static_permittivity": {"PBEsol": 313, "LDA": 640}, "principal_static_permittivities": {"PBEsol": [68.4, 72.3, 800], "LDA": [80.7, 920, 920]}, "optical_permittivity_along_a_b_c": {"PBEsol": [5.77, 5.77, 5.88], "LDA": [5.92, 5.92, 5.92]}, "normal to the layers": {"static_permittivity's_numerical_range": {"PBEsol": [103, 168], "LDA": [77.8, 83.9]}, "permittivity_between_fields_of_±1_MV_per_cm": {"PBEsol": 83.5, "LDA": 78.8}, "polarisation_gained_in_each_field_uC_per_cm2": {"PBEsol": [7.3, 7.3], "LDA": [6.89, 6.89]}, "energy_stored_in_each_field_J_per_cm3": {"PBEsol": [3.3, 3.3], "LDA": [3.39, 3.39]}}, "soft_mode_along_a_b_c_per_cm": {"PBEsol": [44, 44, 44], "LDA": [44, 44, 44]}, "its_share_of_the_ions'_permittivity": {"PBEsol": [0.38, 0.38, 0.95], "LDA": [0.93, 0.93, 0.93]}, "the_cell's_lowest_and_highest_optical_vibration_per_cm": {"PBEsol": [44, 757]}, "gap_eV": {"PBEsol": 2.38, "LDA": 2.31, "HSE06": 3.92, "dielectric-dependent hybrid": 3.95}, "dielectric-dependent_hybrid's_share_of_exact_exchange": 0.173, "space_group": {"r²SCAN+rVV10": "C2, with a polar distortion", "PBEsol": "C2, with a polar distortion", "LDA": "R-3m"}, "a_b_c_A": {"PBEsol": [4.017, 4.017, 4.003], "LDA": [3.974, 3.974, 3.974]}, "angles_deg": {"PBEsol": [90.0, 90.0, 90.0], "LDA": [90.0, 90.0, 90.0]}, "volume_per_formula_unit_A3": {"PBEsol": 64.61, "LDA": 62.76}, "mean_polar_shift_of_Ti_along_a_b_c_A": {"PBEsol": [-0.062, 0.062, 0.0], "LDA": [0.0, 0.0, 0.0]}, "polarisation_of_the_ions'_shifts_by_formal_charges_uC_per_cm2": {"PBEsol": 9.8, "LDA": 0.0}, "mean_angle_at_the_anions_that_join_octahedra_deg": {"PBEsol": 176.7, "LDA": 179.9}, "changes": {"from": "perovskite BaTiO₃, stress-free", "1000 over the mean static permittivity": {"PBEsol": -14.7, "LDA": -9.6, "methods_agree_on_the_sign": "yes"}, "the gap, in eV": {"PBEsol": 0.06, "LDA": 0.18, "HSE06": 0.05, "dielectric-dependent hybrid": 0.07, "methods_agree_on_the_sign": "too close to tell"}}, "second_code": {"method": "PBEsol in Quantum ESPRESSO 7.5, with PseudoDojo's norm-conserving potentials at 100 Ry, on VASP's PBEsol structure and k-points. It has its own optical permittivity, Born charges and forces, with the ions free only along VASP's responses to fields. A negative inverse means that this structure is unstable there.", "1000_over_each_principal_static_permittivity": {"VASP": [1.3, 13.8, 14.6], "Quantum ESPRESSO": [1.5, 14.5, 15.6]}, "mean_optical_permittivity": {"VASP": 5.81, "Quantum ESPRESSO": 5.76}, "its_pressure_less_VASP's_GPa": 0.5}, "notes_on_the_results": {"doubts": ["In r²SCAN+rVV10 and PBEsol a vibration that carries a dipole is so soft that the static permittivity normal to the layers is uncertain by more than 20%.", "The cell has a polar distortion in r²SCAN+rVV10 and PBEsol but not in the LDA, so their static permittivities lie on opposite sides of a polar instability.", "In r²SCAN+rVV10 and PBEsol the cell is polar, so its permittivity may be a frozen ferroelectric's, and far from that at room temperature."]}, "run_times": ["a search with the learned potential PET-MAD, 3 runs (20 to 40 atoms): 73 to 160 s each on 16 vCPUs (AMD EPYC, Intel Xeon).", "PBEsol permittivity and Born charges by perturbation theory in Quantum ESPRESSO (40 atoms): 3,169 s on 32 vCPUs (AMD EPYC).", "PBEsol forces on displaced atoms in Quantum ESPRESSO, 3 runs (40 atoms): 596 to 757 s each on 32 vCPUs (AMD EPYC, Intel Xeon)."]}